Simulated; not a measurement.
{"property": "binding of a point defect to a dislocation", "host": "Si", "host_structure": "diamond-cubic", "dislocation": "90° Shockley partial", "burgers_vector": "1/6⟨112⟩, 2.22 Å long", "line": "⟨110⟩", "glide_plane": "{111}", "form": "glide set, with the single-period reconstruction, which in r²SCAN lies 0.06 eV/Å above the lowest form found", "defect": "Sn in place of Si", "series": ["Substitutes for Si, and its vacancy, at the 90° Shockley partial (single period) in Si, by defect", "Sn in place of Si at the dislocations of Si, by dislocation", "Substitutional Sn at the 90° Shockley partial (single period) in diamond-cubic elements, by host"], "definition": "The defect's energy in the perfect crystal less that at its best place found at the core, each over the same cell without it, so that a positive value means attraction. The defect is defined by the atoms added and removed, and may take any shape. The main value has the Fermi level at the middle of each method's own gap, and on each side the charge that HSE06 makes stable there, among those found. The cores' own bands keep their filling.", "cell": "A periodic cell of 576 atoms, 15.4 Å long along the line, has two straight dislocations of opposite sign, joined by a ribbon of intrinsic stacking fault. Each lies 19 Å from the nearest other, and the cell was strained to cancel its mean stress, except along the line. One dislocation takes the defect.", "method": "Plane-wave PAW DFT in our DFT code, at 0 K, with no vibrations or spin–orbit coupling. Every run has a cutoff of 330 eV (the middle of its fade, and below the program's default for many elements) and Gaussian smearing of 0.01 eV. r²SCAN relaxed the structures, at its own lattice. The values in HSE06 and a dielectric-dependent r²SCAN hybrid (8.5% exact exchange, which is 1/ε∞ in r²SCAN) are single points on those. Each supercell's energy follows our DFT code's search for lower electronic states, magnetic ones included. The reference is a perfect supercell of 576 atoms with the same length along the line. Forces are under 0.02 eV/Å, at the k-point (¼, ¼, ¼). Charged cells have Kumagai and Oba's correction, with r²SCAN's static permittivity (a mean of 11.7), and the two cells are aligned by the potential at the atoms farthest from the cores. A charge counts only where our own test finds its carriers bound to the defect, and not spread through the cell or along a core. A carrier that only a hybrid's own relaxation would trap is missed.", "search": "At the core the learned potential PET-MAD made 64 relaxations, from unlike sites and from random leaps. At each charge of the main search another learned potential relaxed 44 starts. DFT relaxed 12 structures: the lowest of those and some sites picked for their strain or bonding, and at other charges its own lowest and some with a bond opened. The perfect crystal was searched likewise, with 3 in DFT.", "known_errors": "This kind of calculation missed its small check against measurements. In Si, r²SCAN binds neutral O 44% and neutral B 90% more strongly than measured, and neutral Au 53% more weakly, though measurements average over sites. A weaker check of sites, mostly against images of nitride alloys, passed with 9 of 10: in eight cases in GaN, AlN and diamond (four from one experiment) r²SCAN puts the solute on the observed side of the core, as its size alone would, and in GaN it picks the dislocation that gathers more Al, but not the one that gathers more Mg. Binding energies in other hosts, and the charge levels, are unchecked. In 15 repeats, a cell with 1.8 times the atoms changed r²SCAN's binding by 0.025 eV (3%) on average, and by up to 0.08 eV (20%) for a charged dopant in GaAs. In 5, a longer line changed it by 0.016 eV (1%) on average. In 29 random cases, two searches from different seeds, one twice as wide and neither with exchanges of atoms, gave main values within 0.05 eV in 25. For a vacancy and an interstitial in SiC they differed by 0.6 and 0.7 eV (19 and 66%). In 6 cases the energy at some charge differed by over 0.1 eV, so the other charges and the levels are less sure. On 67 bindings in 14 semiconductors, r²SCAN in VASP differed by 0.024 eV (2%) on average, and at most by 0.18 eV (43%), for Cu in InP. That leaves out five in which VASP ended in another spin state, and those in which it gave no value. In 58 tests of r²SCAN, PBEsol and RPBE on small cells, these settings gave forces within 0.5% of those at 600 eV with the default cores.", "charge": {"at_the_core": 0, "in_the_perfect_crystal": 0}, "binding_energy_eV": {"r²SCAN": 0.48, "HSE06": 0.49, "dielectric-dependent r²SCAN hybrid": 0.49}, "agreement": "All find attraction. They span 0.01 eV, or 2% of their mean size.", "by_charge": {"+2": {"r²SCAN at the core": "leaves holes in a band", "r²SCAN in the perfect crystal": "leaves holes in a band"}, "0": {"r²SCAN at the core": "4 Si at 2.55–2.61 Å, 0.0 μB", "r²SCAN in the perfect crystal": "4 Si at 2.53 Å, 0.0 μB", "binding_eV": {"r²SCAN": 0.48, "HSE06": 0.49}}, "−2": {"r²SCAN at the core": "leaves electrons in a band", "r²SCAN in the perfect crystal": "leaves electrons in a band"}}, "charge_levels": {"about": "Transitions between the charges that count, in eV above the perfect crystal's valence edge, so with no shallow, hydrogen-like ones. HSE06 has only the charges that r²SCAN makes stable in or near its gap, at the core or in the crystal. The core's are given only within the window in which the clean core stays neutral, as judged by the clean array's bands and by opening a bond to trap two carriers.", "r²SCAN": {"crystal's_gap": 0.77, "in_the_perfect_crystal": "none found", "window": [0.08, 0.59], "at_the_core": "none found", "binding_eV_with_the_Fermi_level_at_the_window's_ends": [0.48, 0.48]}, "HSE06": {"crystal's_gap": 1.15, "in_the_perfect_crystal": "none found", "window": [0.1, 0.98], "at_the_core": "none found", "binding_eV_with_the_Fermi_level_at_the_window's_ends": [0.49, 0.49]}}, "by_place": {"about": "r²SCAN's binding at each unlike place that it relaxed, with the charge 0 there and in the perfect crystal.", "columns": ["x from the core's middle (Å)", "y", "the clean site's volume (% over the crystal's)", "nearest atoms", "binding (eV)"], "rows": [[0.6, 3.4, 6.3, "4 Si at 2.55–2.61 Å", 0.48], [-1.7, 2.7, 5.6, "4 Si at 2.55–2.61 Å", 0.34], [1.9, 2.7, 4.8, "4 Si at 2.55–2.59 Å", 0.31], [-2.0, 0.4, 1.1, "4 Si at 2.51–2.59 Å", 0.2], [-8.3, 9.9, 0.0, "4 Si at 2.53–2.54 Å", 0.0, "between the dislocations"], [-0.4, -3.7, -6.1, "4 Si at 2.48–2.52 Å", -0.38]]}, "structures_in_r²SCAN": {"about": "Of the main states. Atoms are given in Å from the guest, with z along the line, and at the core y normal to {111}. The crystal's nearest neighbours are 2.36 Å apart. A Löwdin charge depends on its basis, and suits only a comparison of the two places.", "clean_core": {"period_ang": 3.85, "in_7.70_ang_of_line": {"rings_of_3_4_5_or_7_atoms": {"5": 2, "7": 6}, "atoms_without_their_four_usual_neighbours": {}}, "shortest_and_longest_bonds_ang": {"Si–Si": [2.31, 2.45]}, "least_and_greatest_bond_angle_deg": [97, 134]}, "at_the_core": {"ang_from_the_core's_middle": 3.5, "side": "away from the extra half-plane (stretched)", "clean_site's_Voronoi_volume_percent_over_the_crystal's": 6.3, "clean_site's_neighbours": {"Si": 4}, "electron's_potential_energy_at_the_clean_site_over_the_far_atoms'_eV": -0.33, "nearest_atoms": "4 Si at 2.55–2.61 Å", "ang_off_its_site": 0.03, "host_atoms_that_moved_over_0.3_bonds": 0, "Lowdin_charge_e": 0.17, "moment_added_to_the_cell_muB": 0.0, "atoms": ["Sn 0.00 0.00 0.00", "Si 1.34 -0.76 -2.03", "Si 1.35 -0.76 2.08", "Si 0.01 2.60 -0.04", "Si -2.49 -0.76 -0.21", "Si 1.66 -3.07 -1.56", "Si 0.03 0.02 3.87", "Si 0.03 0.01 -3.90", "Si -3.48 0.12 1.76", "Si -1.13 3.31 1.90", "Si 3.51 0.16 -1.93", "Si -1.12 3.31 -1.99", "Si 3.52 0.16 1.96", "Si 0.63 -3.96 0.45", "Si 2.26 3.34 -0.03", "Si -3.48 0.12 -2.14", "Si -2.71 -3.10 -0.52", "Si 1.66 -3.09 2.34"]}, "in_the_perfect_crystal": {"nearest_atoms": "4 Si at 2.53 Å", "ang_off_its_site": 0.0, "host_atoms_that_moved_over_0.3_bonds": 0, "Lowdin_charge_e": 0.17, "moment_added_to_the_cell_muB": 0.0, "relaxation_volume_from_the_cell's_pressure_ang3": 11.8, "atoms": ["Sn 0.00 0.00 0.00", "Si 1.20 -0.85 2.06", "Si 1.20 -0.85 -2.06", "Si -2.39 -0.85 0.00", "Si 0.00 2.53 0.00", "Si 0.00 0.00 3.89", "Si 0.00 0.00 -3.89", "Si -3.38 0.00 1.95", "Si -3.38 0.00 -1.95", "Si -2.25 -3.18 0.00", "Si 2.25 3.18 0.00", "Si 3.38 0.00 1.95", "Si -1.12 3.19 1.95", "Si 3.38 0.00 -1.95", "Si 1.13 -3.18 1.95", "Si -1.12 3.19 -1.95", "Si 1.13 -3.18 -1.95"]}}, "run_times": ["r²SCAN relaxation of the host alone in the dipole's cell, with a search for lower electronic states, in our DFT code (576 atoms): 340 s on 32 vCPUs (AMD EPYC).", "a search of a defect's sites and shapes, with the learned potential PET-MAD, 2 runs (576 atoms): 177 to 245 s each on 16 vCPUs (AMD EPYC, Intel Xeon).", "r²SCAN relaxation of the defect in the dipole's cell, with a search for lower electronic states, in our DFT code, 12 runs (576 atoms): 329 to 2,980 s each on 32 vCPUs (AMD EPYC, Intel Xeon).", "relaxations with a learned potential, and not DFT, 6 runs (576 atoms): 4 to 8 s each on one shared H100.", "HSE06 single point of the defect in the dipole's cell, with a search for lower electronic states, in our DFT code (576 atoms): 42 s on one H200.", "HSE06 single point of the host alone in the dipole's cell, with a search for lower electronic states, in our DFT code (576 atoms): 47 s on one H200.", "r²SCAN relaxation of carriers that the clean core traps, in the dipole's cell, with a search for lower electronic states, in our DFT code, 2 runs (576 atoms): 328 to 1,663 s each on 32 vCPUs (AMD EPYC).", "dielectric-dependent r²SCAN hybrid single point of the defect in the dipole's cell, with a search for lower electronic states, in our DFT code (576 atoms): 59 s on one H200.", "dielectric-dependent r²SCAN hybrid single point of the host alone in the dipole's cell, with a search for lower electronic states, in our DFT code (576 atoms): 59 s on one H200.", "r²SCAN relaxation of the host alone in the perfect supercell, with a search for lower electronic states, in our DFT code (576 atoms): 321 s on 32 vCPUs (AMD EPYC).", "r²SCAN relaxation of the defect in the perfect supercell, with a search for lower electronic states, in our DFT code, 3 runs (576 atoms): 305 to 385 s each on 32 vCPUs (AMD EPYC).", "HSE06 single point of the defect in the perfect supercell, with a search for lower electronic states, in our DFT code (576 atoms): 48 s on one H100.", "HSE06 single point of the host alone in the perfect supercell, with a search for lower electronic states, in our DFT code (576 atoms): 47 s on one H100.", "dielectric-dependent r²SCAN hybrid single point of the defect in the perfect supercell, with a search for lower electronic states, in our DFT code (576 atoms): 59 s on one H200.", "dielectric-dependent r²SCAN hybrid single point of the host alone in the perfect supercell, with a search for lower electronic states, in our DFT code (576 atoms): 56 s on one H200."]}